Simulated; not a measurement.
{"formula": "Ti2IrCu", "space_group": "Fm-3m", "property": "optical response and colour of a metal", "method": {"name": "r²SCAN", "program": "dft", "known_error": "In our tests on 21 metals, its reflectance near 633 nm missed the measured one by 4 percentage points in the median, but by 19 to 28 in copper, TiN and AuAl₂, and in an earlier test by 38 in VN."}, "notes": ["The spectrum is that of independent particles, without local fields or spin–orbit coupling. The free electrons' damping isn't calculated, but taken as 0.1 eV. The transitions between bands are smeared by 0.1 eV, and their lifetimes, which would smooth peaks and dips, are left out.", "A reflectance is a flat surface's at normal incidence, and the colour is that of its mirror reflection in daylight. They and ε are means over polarisations. The film is free-standing and has that mean ε, and the sunlight is AM1.5G. The sphere is far smaller than the wavelength, and a value for a range is a mean over photon energy. The dip is the lowest clear local minimum from 390 to 750 nm, and its place is only rough.", "r²SCAN puts the filled d bands of Cu too high, so any transitions from them begin too low, in a true metal by some tenths of an eV.", "The lowest plasmon is taken as the first energy at which ε₁ rises through zero with an ε₂ under 2, or under 5 if that zero is sharp. The strongest peak of energy loss can lie far higher."], "structure": {"cell": {"a": 6.158}, "sites": [["Ti", "8c", 0.25, 0.25, 0.25], ["Ir", "4a", 0, 0, 0], ["Cu", "4b", 0.5, 0.5, 0.5]], "relaxed_in": "r²SCAN", "starting_structure": "a calculated one from the Materials Project"}, "values": {"unscreened_plasma_energy_of_free_electrons_eV": 3.58, "lowest_plasmon_eV": 7.53, "interband_onset_eV": null, "reflectance_percent": {"450 nm": 47, "550 nm": 42, "633 nm": 38, "650 nm": 43}, "permittivity_at_633_nm": {"ε1": 1.9, "ε2": 9.7}, "dip_in_reflectance": {"wavelength_nm": 620, "reflectance_percent": 37}, "interband_ε2": {"0.5 eV": 85, "0.75 eV": 40, "1 eV": 43, "1.25 eV": 44, "1.5 eV": 22, "2 eV": 9.7, "3 eV": 12, "5 eV": 15}, "colour_CIELAB": {"L*": 70, "a*": -2, "b*": -5, "C*": 5}, "sunlight_absorbed_by_an_opaque_piece_percent": 44, "daylight_through_a_10_nm_film_percent": 33, "absorption_of_a_small_sphere_in_water_um2_per_um3": {"400 to 700 nm": 15, "700 to 1350 nm": 5.4}, "mean_interband_ε2_from_800_to_2500_nm": 43}, "ground_state": {"method": "r²SCAN", "program": "dft", "energy_above_hull_meV_per_atom": 39, "magnetic_order": "none"}, "notes_on_the_results": {"notes": ["The mean ε₁ first rises through zero at 0.85 eV, but with an ε₂ of 36 that is too damped to count as a plasmon. The lowest zero that is sharp, or has little loss, is the plasmon at 7.53 eV.", "Up to 8 eV, the mean ε₂ of the transitions between bands has local peaks of 50 at 1.1 eV, 17 at 2.7 eV and 19 at 3.8 eV. It is already over 1 at 0.3 eV, the lowest energy that is looked at, so no onset is given. A clear window, in which it stays under 1 just above the plasmon, is looked for only where the plasmon lies under 5 eV.", "Between 0.5 and 5 eV, a small sphere of it in water absorbs with its most prominent peak at 1.88 eV, where its cross-section for each volume is 18 μm² per μm³ and ε is −1.1 + 10i. By 5 eV that cross-section has risen further, to 35. The sphere's plasmon needs ε₁ near −3.5 and a small ε₂."]}, "run_times": {"this_property": ["r²SCAN single point with independent-particle optics (4 atoms, 1,024 k-points, 65 bands, k·p interpolation between the k-points): 22 s on 4 vCPUs (AMD EPYC)."]}}